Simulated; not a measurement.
{"formula": "CaPtSi", "space_group": "P2_13", "property": "electric field gradients and quadrupole couplings", "method": {"name": "r²SCAN", "program": "dft", "known_error": "In our tests on 74 crystals, 83 quadrupole couplings of various elements lay typically 10% from the measured ones, and within 25% four times in five, though small ones can be far off."}, "notes": ["The gradients are for atoms at rest. Vzz is the tensor's principal value of largest size. A coupling is the size of eQVzz/h, for the isotope's tabulated quadrupole moment Q (Stone, IAEA, INDC(NDS)-0833, 2021).", "Spin–orbit coupling is left out, which can move the gradients at and beside Pt. In our tests it moved some heavy elements' by next to nothing, and Bi's in Bi₂Se₃ by over half."], "caution": "Some of these results are doubtful; see the notes after them.", "structure": {"cell": {"a": 6.344}, "sites": [["Ca", "4a", 0.1239, 0.1239, 0.1239], ["Pt", "4a", 0.8295, 0.8295, 0.8295], ["Si", "4a", 0.4172, 0.4172, 0.4172]], "relaxed_in": "r²SCAN", "starting_structure": "a calculated one from the Materials Project"}, "values": {"sites": {"Ca": {"Vzz_1e21_V_per_m2": 0.74, "asymmetry": 0.0, "Vzz_axis": "along ⟨111⟩ (along its bonds to Pt and Si)", "isotope": "43Ca", "quadrupole_coupling_size_MHz": 0.734, "highest_NQR_line_MHz": 0.157}, "Pt": {"Vzz_1e21_V_per_m2": null}, "Si": {"Vzz_1e21_V_per_m2": 4.25, "asymmetry": 0.0}}}, "ground_state": {"method": "r²SCAN", "program": "dft", "energy_above_hull_meV_per_atom": 0, "magnetic_order": "none"}, "notes_on_the_results": {"notes": ["In 10²¹ V/m², Vzz comes out as +30.3 (asymmetry 0.00) at Pt. That isn't given as a value, since it's what is left of large parts that cancel, on which our codes have disagreed.", "At Si, a coarser mesh of k-points may change the gradient by up to a quarter, or by 0.04 × 10²¹ V/m² where it is small.", "The remaining notes are on the crystal's structure and ground state.", "Only estimates put some other structures of this formula higher, so one may still be lower. They rest partly on a stored DFT result in the DFT code's r²SCAN+rVV10, shifted by a fit to the scale of the DFT code's r²SCAN, and partly on a structure that a learned potential relaxed, and DFT didn't."]}, "run_times": {"this_property": ["r²SCAN single point with electric field gradients, 2 runs (12 atoms): 13 s (432 k-points) and 17 s (686 k-points) on 4 vCPUs (AMD EPYC)."]}}